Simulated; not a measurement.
{"series": "added Br (1/3 for each (1×1) cell), on bare close-packed faces of the class: metal", "what_changes": "the material, and with it the slab's cell and thickness", "about": "These values are gathered from the members' own records, and the series may have further members that aren't given here. A pair of members is compared in the methods that have both. The methods disagree on it if two put it in opposite orders, each by more than any stated margin, and it's otherwise too close to tell if one is within that margin. Signs are counted likewise. A percentage is null where the mean size is within the margin. Agreement between methods doesn't show that they're right.", "quantities": [{"quantity": "the mean energy of 1/2 Br₂(g) → Br(surface), in eV", "methods_and_checks": ["r²SCAN+rVV10, on the lowest structures that a search on learned potentials and DFT's relaxations found. A mean or a change counts from the starting surface. RPBE and rev-vdW-DF2 are single points on the r²SCAN+rVV10 structures and lattice, and of those only rev-vdW-DF2 has dispersion. The cell keeps the untreated lattice, so a modified layer can be strained. Energies have no zero-point, thermal or spin–orbit terms, and none is a barrier. Against measurements, r²SCAN+rVV10 overbound atoms on metals by a mean 12% of their bonds (28% for halogens), where RPBE erred by 5%, and its shifts of levels were off by 38%. Both missed our marks."], "members": [{"member": "bare Ag(111), at 4.6 per nm²", "note": "The added atoms lie on the surface, and break none of its back bonds.", "r²SCAN+rVV10": -1.97, "RPBE": -1.16, "rev-vdW-DF2": -1.63}, {"member": "bare Al(111), at 4.8 per nm²", "note": "Back bonds broken in the cell: 8. Added atoms that lie beneath a neighbour: 0. Atoms other than H, N, O, S and halogens that lie over 1.2 Å from the starting places that they best match: 1 Al (up to 3.7 Å; 1 lifted by over 1.5 Å, and at most 2.4).", "r²SCAN+rVV10": -1.89, "RPBE": -1.45, "rev-vdW-DF2": -1.79}, {"member": "bare Cu(111), at 6.1 per nm²", "note": "The added atoms lie on the surface, and break none of its back bonds.", "r²SCAN+rVV10": -2.23, "RPBE": -1.34, "rev-vdW-DF2": -1.86}, {"member": "bare Ir(111), at 5.2 per nm²", "note": "The added atoms lie on the surface, and break none of its back bonds.", "r²SCAN+rVV10": -1.99, "RPBE": -1.12, "rev-vdW-DF2": -1.7}, {"member": "bare Pd(111), at 5.1 per nm²", "note": "The added atoms lie on the surface, and break none of its back bonds. Its own record lists a doubt.", "r²SCAN+rVV10": -2.08, "RPBE": -1.21, "rev-vdW-DF2": -1.81}, {"member": "bare Pt(111), at 5.0 per nm²", "note": "The added atoms lie on the surface, and break none of its back bonds. Its own record lists a doubt.", "r²SCAN+rVV10": -1.65, "RPBE": -0.81, "rev-vdW-DF2": -1.41}, {"member": "bare Rh(111), at 5.4 per nm²", "note": "The added atoms lie on the surface, and break none of its back bonds. Its own record lists a doubt.", "r²SCAN+rVV10": -2.38, "RPBE": -1.49, "rev-vdW-DF2": -2.08}, {"member": "bare Ru(0001), at 5.3 per nm²", "note": "The added atoms lie on the surface, and break none of its back bonds.", "r²SCAN+rVV10": -2.8, "RPBE": -1.94, "rev-vdW-DF2": -2.52}], "agreement": {"margin": 0.03, "all methods": {"on_each_member's_sign": {"agree": 8, "disagree": 0}, "on_each_pair's_order": {"agree": 23, "disagree": 5}}, "RPBE against r²SCAN+rVV10": {"on_each_member's_sign": {"agree": 8, "disagree": 0}, "on_each_pair's_order": {"agree": 23, "disagree": 4, "too_close_to_tell": 1}, "mean_difference": 0.809, "mean_absolute_difference_as_percent_of_the_mean_size": 38.1, "mean_absolute_difference_in_changes_between_members_as_percent_of_their_mean_size": 32.1}, "rev-vdW-DF2 against r²SCAN+rVV10": {"on_each_member's_sign": {"agree": 8, "disagree": 0}, "on_each_pair's_order": {"agree": 24, "disagree": 2, "too_close_to_tell": 2}, "mean_difference": 0.274, "mean_absolute_difference_as_percent_of_the_mean_size": 12.9, "mean_absolute_difference_in_changes_between_members_as_percent_of_their_mean_size": 21.9}}}, {"quantity": "the change of the work function, in eV", "methods_and_checks": [{"for": ["bare Ag(111), at 4.6 per nm²", "bare Cu(111), at 6.1 per nm²", "bare Ir(111), at 5.2 per nm²", "bare Pd(111), at 5.1 per nm²", "bare Pt(111), at 5.0 per nm²", "bare Rh(111), at 5.4 per nm²", "bare Ru(0001), at 5.3 per nm²"], "about": "r²SCAN+rVV10, on the lowest structures that a search on learned potentials and DFT's relaxations found. A mean or a change counts from the starting surface. RPBE and rev-vdW-DF2 are single points on the r²SCAN+rVV10 structures and lattice, and of those only rev-vdW-DF2 has dispersion. The cell keeps the untreated lattice, so a modified layer can be strained. Energies have no zero-point, thermal or spin–orbit terms, and none is a barrier. Against measurements, r²SCAN+rVV10 overbound atoms on metals by a mean 12% of their bonds (28% for halogens), where RPBE erred by 5%, and its shifts of levels were off by 38%. Both missed our marks."}, {"for": ["bare Al(111), at 4.8 per nm²"], "about": "r²SCAN+rVV10, on the lowest structures that a search on learned potentials and DFT's relaxations found. A mean or a change counts from the starting surface. RPBE and rev-vdW-DF2 are single points on the r²SCAN+rVV10 structures and lattice, and of those only rev-vdW-DF2 has dispersion. The cell keeps the untreated lattice, so a modified layer can be strained. Energies have no zero-point, thermal or spin–orbit terms, and none is a barrier. Against measurements, r²SCAN+rVV10 overbound atoms on metals by a mean 12% of their bonds (28% for halogens), where RPBE erred by 5%, and its shifts of levels were off by 38%. Both missed our marks. A rebuilt layer's shift of levels depends on the structure that its search ended in, which all the methods share. In 76 such layers a second search moved it by a mean 22% (0.24 eV) in r²SCAN+rVV10, and by up to 2 eV, with a change of sign. It moved 78 plain overlayers' shifts by a mean 4%, and seven of those by 0.05 to 0.5 eV."}], "members": [{"member": "bare Ag(111), at 4.6 per nm²", "r²SCAN+rVV10": 0.99, "RPBE": 0.99, "rev-vdW-DF2": 0.82}, {"member": "bare Al(111), at 4.8 per nm²", "r²SCAN+rVV10": 0.9, "RPBE": 0.89, "rev-vdW-DF2": 0.91}, {"member": "bare Cu(111), at 6.1 per nm²", "r²SCAN+rVV10": 0.17, "RPBE": 0.19, "rev-vdW-DF2": 0.11}, {"member": "bare Ir(111), at 5.2 per nm²", "r²SCAN+rVV10": -1.11, "RPBE": -1.08, "rev-vdW-DF2": -1.18}, {"member": "bare Pd(111), at 5.1 per nm²", "note": "Its own record lists a doubt.", "r²SCAN+rVV10": 0.14, "RPBE": 0.06, "rev-vdW-DF2": -0.13}, {"member": "bare Pt(111), at 5.0 per nm²", "note": "Its own record lists a doubt.", "r²SCAN+rVV10": -0.79, "RPBE": -0.78, "rev-vdW-DF2": -0.9}, {"member": "bare Rh(111), at 5.4 per nm²", "note": "Its own record lists a doubt.", "r²SCAN+rVV10": -0.42, "RPBE": -0.44, "rev-vdW-DF2": -0.6}, {"member": "bare Ru(0001), at 5.3 per nm²", "r²SCAN+rVV10": -0.46, "RPBE": -0.45, "rev-vdW-DF2": -0.59}], "agreement": {"margin": 0.03, "all methods": {"on_each_member's_sign": {"agree": 7, "disagree": 1}, "on_each_pair's_order": {"agree": 25, "disagree": 1, "too_close_to_tell": 2}}, "RPBE against r²SCAN+rVV10": {"on_each_member's_sign": {"agree": 8, "disagree": 0}, "on_each_pair's_order": {"agree": 26, "disagree": 0, "too_close_to_tell": 2}, "mean_difference": -0.005, "mean_absolute_difference_as_percent_of_the_mean_size": 3.6, "mean_absolute_difference_in_changes_between_members_as_percent_of_their_mean_size": 4.1}, "rev-vdW-DF2 against r²SCAN+rVV10": {"on_each_member's_sign": {"agree": 7, "disagree": 1}, "on_each_pair's_order": {"agree": 25, "disagree": 1, "too_close_to_tell": 2}, "mean_difference": -0.122, "mean_absolute_difference_as_percent_of_the_mean_size": 20.1, "mean_absolute_difference_in_changes_between_members_as_percent_of_their_mean_size": 11.3}}}]}